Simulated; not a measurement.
{"formula": "Cu2CoSnSe4", "space_group": "I-42m", "property": "Bader charges", "method": {"name": "r²SCAN, with Bader's analysis of the density", "program": "our DFT code", "known_error": "In our tests on over 100 crystals, our DFT code's and VASP's mean charges of an element differed by 0.01 e in the median, and by about 0.3 e at most, in perchlorates, where our DFT code's match a calculation with all the electrons."}, "notes": ["A Bader charge is not an oxidation state: in a salt it's usually smaller, and in an alloy it also counts how the atoms share the space.", "Our own script averages the atoms' charges, and gives any maximum of the density on a bond between two like atoms of a non-metal or metalloid to those atoms.", "The values leave out spin–orbit coupling.", "The remaining notes are on the crystal's structure and ground state.", "r²SCAN can choose the wrong magnetic order, or give one to a crystal that really has none."], "caution": "The crystal's structure or ground state is in some doubt; see the notes after the results.", "values": {"mean_charges_e": {"Cu": 0.43, "Co": 0.76, "Sn": 1.2, "Se": -0.7}, "mean_basin_volumes_Å3": {"Cu": 15.1, "Co": 14.6, "Sn": 21.9, "Se": 28.6}}, "structure": {"cell": {"a": 5.666, "c": 11.282}, "sites": [["Cu", "4d", 0, 0.5, 0.25], ["Co", "2a", 0, 0, 0], ["Sn", "2b", 0, 0, 0.5], ["Se", "8i", 0.2359, 0.2359, 0.1328]], "relaxed_in": "r²SCAN", "starting_structure": "a measured one from the Crystallography Open Database"}, "ground_state": {"method": "r²SCAN", "program": "our DFT code", "energy_above_hull_meV_per_atom": 0, "magnetic_order": "antiferromagnetic"}, "notes_on_the_results": {"notes": ["The remaining notes are on the crystal's structure and ground state.", "Without a U, the gap in r²SCAN of a compound with moments on an open d shell can be several times too narrow."]}, "run_times": {"this_property": ["Our DFT code, r²SCAN single point with Bader charges (16 atoms, 128 k-points, spin-polarised): 55 s on 16 vCPUs (AMD EPYC)."]}}